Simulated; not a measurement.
{"formula": "CaMo3(BO3)4", "space_group": "C2", "property": "band gap and magnetic moments under pressure", "method": {"name": "r²SCAN+U (U = 2.7 eV on Mo), from cells of slightly less and more volume with the shape and atoms relaxed, at 0 K", "program": "dft", "known_error": "In our tests of r²SCAN on nine mostly stiff crystals without moments, the gap's dE/d ln V was on average 1.0 eV from the measured one and its dE/dP 7 meV per GPa, though a soft crystal's error per GPa can be many times that, and those tests say nothing of a magnet's slopes."}, "notes": ["The remaining notes are on the crystal's structure and ground state.", "The gap in r²SCAN+U may be too narrow, but a U on Mo or W can also open a gap in a crystal that is really a metal.", "r²SCAN+U can choose the wrong magnetic order, or give one to a crystal that really has none.", "With a U, an order of the d orbitals can distort a crystal far more than it really does."], "caution": "Some of these results are doubtful; see the notes after them.", "values": {"gap_slope_with_pressure_meV_per_GPa": -3.8, "gap_slope_with_log_volume_eV": 0.6, "least_direct_gap_slope_with_log_volume_eV": 0.42, "log_moment_slope_with_log_volume": 0.1, "hydrostatic_bulk_modulus_GPa": 158}, "structure": {"cell": {"a": 7.74, "b": 9.726, "c": 6.263, "beta": 111.65}, "sites": [["Ca", "2a", 0, 0, 0], ["Mo", "2a", 0, 0.4427, 0], ["Mo", "4c", 0.2261, 0.7698, 0.5499], ["B", "2b", 0, 0.0484, 0.5], ["B", "2b", 0, 0.4953, 0.5], ["B", "4c", 0.2204, 0.7223, 0.0563], ["O", "2b", 0, 0.6349, 0.5], ["O", "2b", 0, 0.906, 0.5], ["O", "4c", 0.0638, 0.4243, 0.3539], ["O", "4c", 0.0752, 0.1126, 0.3608], ["O", "4c", 0.1677, 0.7992, 0.1999], ["O", "4c", 0.1959, 0.5826, 0.0224], ["O", "4c", 0.1965, 0.2905, 0.08]], "relaxed_in": "r²SCAN+U (U = 2.7 eV on Mo)", "starting_structure": "a calculated one from the Alexandria database"}, "ground_state": {"method": "r²SCAN+U", "program": "dft", "energy_above_hull_meV_per_atom": 58, "band_gap_eV": 0.77, "magnetic_order": "ferromagnetic"}, "notes_on_the_results": {"notes": ["With 2% less and more volume (steps of 0.02 in ln V), and the shape and atoms relaxed, in the same magnetic order, the pressure changes by +3.29 and −3.03 GPa, which is a bulk modulus of 158 GPa. Each 1% of volume changes a by 0.46%, b by 0.14% and c by 0.25%, and the angles too.", "The r²SCAN+U gap changes by −12 meV when squeezed and by +12 meV when stretched, so dE/d ln V is 0.60 eV and dE/dP is −3.8 meV per GPa.", "The least direct gap changes by −9 meV when squeezed and by +8 meV when stretched, so its dE/d ln V is 0.42 eV and its dE/dP is −2.7 meV per GPa.", "The integral of the spin density's size, which is 0.41 μB per atom, changes by −0.19% when squeezed and by +0.21% when stretched, so d ln m/d ln V is 0.10. The net moment doesn't change.", "A slope of under 1 eV in the volume is within the method's error, so even its sign is unsure.", "The remaining notes are on the crystal's structure and ground state.", "The crystal's relaxation began in space group R32 with 20 atoms in the primitive cell, and didn't keep that symmetry.", "A U works against bonds between atoms of Mo or W, and favours moments in their place. In this crystal, atoms of Mo or W have moments, and their polyhedra share edges or faces. Not all such neighbours really bond. But if these do, their moments, their couplings and the gap may be false, and a form with shorter bonds may be more stable. An oxide may also seem much more stable than it is: of 36 with such moments, the U lowered the energy above the hull in 28, and by over 100 meV per atom in 11."]}, "run_times": {"this_property": ["r²SCAN+U relaxation in a fixed cell, 7 runs (40 atoms, 96 k-points, spin-polarised): from 3.1 min (5 steps) to 6.5 min (9 steps) on 16 vCPUs (AMD EPYC), summing to 33 min.", "r²SCAN+U single point, 3 runs (20 atoms, 192 k-points, spin-polarised): 25 to 34 s each on 16 vCPUs (AMD EPYC), summing to 91 s.", "r²SCAN+U single point with band energies, 3 runs (20 atoms, 192 k-points, spin-polarised): from 42 s (bands at 59 k-points) to 58 s (bands at 62 k-points) on 16 vCPUs, summing to 2.4 min.", "Together these used 10 vCPU-hours."]}}